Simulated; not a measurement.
{"formula": "PtSe2", "space_group": "Pnma", "property": "orbital make-up of the electronic states", "method": {"name": "r²SCAN, with Löwdin's projections of the states", "program": "our DFT code", "known_error": "In our tests on 61 crystals, our DFT code and VASP agreed within 0.05 eV on a centre and 1 point on a share nine times in ten, but another choice of orbitals often changes a share by 10 to 60% of itself, and typically moves a centre by 0.1 eV, or by 0.3 for an early metal's d and 0.7 for a metal's p."}, "notes": ["Our DFT code projects the states on free atoms' orbitals, made orthogonal by Löwdin's method, and our own script averages over energy, so counts and shares are approximate.", "A shell's centre is the mean energy of the middle 80% of its filled states, over all its element's atoms, and its marks are the means around their 10% and 90% points. Its count includes its share of the bonds, so a formally empty shell has one too.", "Energies are from the valence-band top, and states are counted down to −12 eV, or −17 for Se 4p. A shell may have gaps between its marks, so its centre is a mean and needn't be a level. Weight in a distant band can pull a mark far out, and the centre too.", "The shares of the highest filled and the lowest empty state are means over any states that are degenerate with them. Those within 0.3 eV can differ, since a flatter band nearby can outweigh that state.", "The rest of the states lies in shells that aren't named, such as most elements' outer s, or in no orbital, as between the atoms. Most metals' empty p shells aren't projected on, so their neighbours' counts and shares take in part of that weight.", "These states are calculated without spin–orbit coupling, which would split Pt 5d and Se 4p, and could mix or swap the make-up of the band edges."], "caution": "The crystal's structure or ground state is in some doubt; see the notes after the results.", "structure": {"cell": {"a": 11.393, "b": 3.733, "c": 6.101}, "sites": [["Pt", "4c", 0.1368, 0.25, 0.0775], ["Se", "4c", 0.2313, 0.25, 0.4553], ["Se", "4c", 0.4892, 0.25, 0.7285]], "relaxed_in": "r²SCAN", "starting_structure": "a calculated one from the Alexandria database"}, "values": {"filled_shells": {"Pt 5d": {"electrons_per_atom": 8.4, "centre_eV": -4.27, "lower_mark_eV": -6.2, "upper_mark_eV": -2.1}, "Se 4p": {"electrons_per_atom": 4.3, "centre_eV": -3.66, "lower_mark_eV": -6.5, "upper_mark_eV": -0.9}}, "shares_within_0.3_eV_of_the_valence_band_top_percent": {"Se 4p": 84, "Pt 5d": 12, "the rest": 3}, "shares_within_0.3_eV_of_the_conduction_band_bottom_percent": {"Se 4p": 52, "Pt 5d": 38, "the rest": 9}, "shares_of_the_highest_filled_state_percent": {"Se 4p": 94, "Pt 5d": 4, "the rest": 2}, "shares_of_the_lowest_empty_state_percent": {"Se 4p": 45, "Pt 5d": 44, "the rest": 11}}, "ground_state": {"method": "r²SCAN", "program": "our DFT code", "energy_above_hull_meV_per_atom": 88, "magnetic_order": "none"}, "notes_on_the_results": {"notes": ["The remaining notes are on the crystal's structure and ground state.", "The crystal lies 88 meV per atom above another structure of this formula, a measured one (COD 1539198) in space group P-3m1.", "In r²SCAN, a gap as narrow as this crystal's is often half the real one, or less.", "Spin–orbit coupling takes the ground state's density of states at the Fermi level from 0.00 to 0.04 per eV per atom."]}, "run_times": {"this_property": ["Our DFT code, r²SCAN single point with density of states (12 atoms, 180 k-points, 675-point k-mesh for the density of states): 26 s on 16 vCPUs (AMD EPYC)."]}}